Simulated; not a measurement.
{"formula": "TiNb15", "space_group": "Pm-3m", "property": "magnetic ground state among collinear orders", "method": {"name": "r²SCAN", "program": "dft", "known_error": "On metals with no moment on V to Ni or in an f shell in our tests, it told rightly whether a magnet has a net moment or is an antiferromagnet in 4 of 7, gave moments to 7 of 18 that have no magnetic order, and made weak magnets' moments several times too large. Its competing phases and elements may have used any of our builds. Put on one zero, their energies agreed within 0.13 meV per atom in nine of ten, but about one magnetic run in fifty ended in another state."}, "notes": ["The moments are spins alone, and a site's is that within a sphere whose radius is about 0.4 of its atom's shortest bond."], "caution": "Some of these results are doubtful; see the notes after them.", "values": {"magnetic_order": "antiferromagnetic", "kind_of_order_is_decided_in_this_method": false, "net_moment_μB_per_formula_unit": 0.0, "site_moments_μB": {"Ti": [0.45, -0.45]}, "list_of_orders": [{"order": "parallel spins", "energy_meV_per_magnetic_atom": -7.0}, {"order": "the ground state's order (spins opposed in all of the Ti–Ti pairs at 6.60 Å)", "energy_meV_per_magnetic_atom": -2.9}, {"order": "no moments", "energy_meV_per_magnetic_atom": 0}]}, "structure": {"cell": {"a": 6.601}, "sites": [["Ti", "1a", 0, 0, 0], ["Nb", "1b", 0.5, 0.5, 0.5], ["Nb", "3c", 0, 0.5, 0.5], ["Nb", "3d", 0.5, 0, 0], ["Nb", "8g", 0.2508, 0.2508, 0.2508]], "relaxed_in": "r²SCAN", "starting_structure": "a calculated one from the Open Quantum Materials Database"}, "ground_state": {"method": "r²SCAN", "program": "dft", "energy_above_hull_meV_per_atom": 9}, "notes_on_the_results": {"notes": ["By their coarse meshes of k-points, the list's energies can be several meV off.", "The magnetic order is undecided, since the lowest states are too close to rank with confidence. One of them has a net moment of 1.1 μB per formula unit, and the values are for another. Spins are opposed in all of the Ti–Ti pairs at 6.60 Å and in none at 9.33 Å. The spins form alternating (111) layers, 3.8 Å apart. DFT often gives a metal weak moments that the real one lacks, so this one's may not be real.", "This is the lowest state found from 13 collinear starts. The list's distances and energies, per Ti, are from rougher runs with fewer k-points, on the structure relaxed from parallel spins. With the full k-points, and relaxed only where that promised a gain, this state lies 5.1 meV per Ti below the state without moments. Relaxing this order promised next to no gain, so its structure is the one to which the parallel start relaxed."]}}